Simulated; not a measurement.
{"formula": "ZrNi9In2", "space_group": "R-3m", "property": "electric field gradients and quadrupole couplings", "method": {"name": "r²SCAN", "program": "our DFT code", "known_error": "In our tests on 74 crystals, none a known magnet or with a U, 83 quadrupole couplings lay typically 10% from the measured ones, but small ones can be far off, and in four salts with nearly degenerate d orbitals Fe's Mössbauer splittings were mostly 1.6 to 3 times too large."}, "notes": ["The gradients are for atoms at rest. Vzz is the tensor's principal value of largest size. A coupling is the size of eQVzz/h, for the isotope's tabulated quadrupole moment Q (Stone, IAEA, INDC(NDS)-0833, 2021). A site's number counts its element's sites in the structure's order.", "Spin–orbit coupling is left out, which can move the gradients at and beside In. In our tests it moved some heavy elements' by next to nothing, and Bi's in Bi₂Se₃ by over half.", "The gradients are those of the magnetic state, whose order, uneven filling of the orbitals or slight distortion can give a site a gradient or an asymmetry that the structure's symmetry forbids. Where it makes a site's atoms differ, the largest is given. An NQR line leaves out the hyperfine field of that order, which would split it."], "caution": "Some of these results are doubtful; see the notes after them.", "structure": {"cell": {"a": 4.794, "c": 23.424}, "sites": [["Zr", "3a", 0, 0, 0], ["Ni", "3b", 0, 0, 0.5], ["Ni", "6c", 0, 0, 0.334], ["Ni", "18h", 0.1653, 0.8347, 0.2506], ["In", "6c", 0, 0, 0.1393]], "relaxed_in": "r²SCAN", "starting_structure": "a calculated one from the Alexandria database"}, "values": {"sites": {"Zr": {"Vzz_1e21_V_per_m2": 8.47, "asymmetry": 0.0, "isotope": "91Zr", "quadrupole_coupling_size_MHz": 36.0, "highest_NQR_line_MHz": 10.8}, "Ni1": {"Vzz_1e21_V_per_m2": -2.94, "asymmetry": 0.0, "isotope": "61Ni", "quadrupole_coupling_size_MHz": 11.5, "highest_NQR_line_MHz": 5.75}, "Ni2": {"Vzz_1e21_V_per_m2": 0.01}, "Ni3": {"Vzz_1e21_V_per_m2": -3.14, "asymmetry": 0.41, "isotope": "61Ni", "quadrupole_coupling_size_MHz": 12.3, "highest_NQR_line_MHz": 6.32}, "In": {"Vzz_1e21_V_per_m2": 1.33, "asymmetry": 0.0, "Vzz_axis": "along c", "isotope": "115In", "quadrupole_coupling_size_MHz": 24.8, "highest_NQR_line_MHz": 4.13}}}, "ground_state": {"method": "r²SCAN", "program": "our DFT code", "energy_above_hull_meV_per_atom": 49, "magnetic_order": "ferromagnetic"}, "notes_on_the_results": {"notes": ["By Löwdin's projections, In's p orbital along the axis of Vzz holds 0.85 electrons, and the two across it 0.81 each on average. These counts move charge from anions to cations, so they compare only between sites with like neighbours, and to about 0.03 electron. In our tests an imbalance of under 0.2 electron followed the gradient poorly.", "The gradient at Ni1, Ni2 and Ni3 is less sure than the known error says. In our repeats of gradients over 0.3 × 10²¹ V/m² that passed our other checks, our DFT code's and VASP's sizes differed by over a quarter at 17 of 48 sites of Ni and 12 of 44 of Ir, against 4% of all others.", "At Zr, Ni1, Ni2 and Ni3, a coarser mesh of k-points may change the gradient by up to a quarter, or by 0.04 × 10²¹ V/m² where it is small.", "At Ni2 the asymmetry comes out as 0.00, and 61Ni's coupling and highest NQR line as 0.054 and 0.027 MHz. Only Vzz is given as a value, and it shows only that the gradient is near zero, since in a metal so small a one may be mostly the k-mesh's noise.", "The remaining notes are on the crystal's structure and ground state.", "DFT often gives a metal weak moments that the real one lacks, so this one's may not be real."]}, "run_times": {"this_property": ["Our DFT code, r²SCAN single point with electric field gradients, 2 runs (12 atoms, spin-polarised): 36 s (784 k-points) and 52 s (1,323 k-points) on 16 vCPUs (AMD EPYC).", "Our DFT code, r²SCAN single point (12 atoms, 784 k-points, spin-polarised): 51 s on 16 vCPUs (AMD EPYC).", "Together these used 37 vCPU-minutes."]}}